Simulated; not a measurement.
{"formula": "EuIr3Ge7", "space_group": "R-3c", "property": "electric field gradients and quadrupole couplings", "method": {"name": "r²SCAN", "program": "dft", "known_error": "These runs use the DFT code's usual PAW data, as the ground state did."}, "notes": ["The gradients are for atoms at rest. Vzz is the tensor's principal value of largest size. A coupling is the size of eQVzz/h, for the isotope's tabulated quadrupole moment Q (Stone, IAEA, INDC(NDS)-0833, 2021). A site's number counts its element's sites in the structure's order.", "Spin–orbit coupling is left out, which can move the gradients at and beside Eu and Ir. In our tests it moved some heavy elements' by next to nothing, and Bi's in Bi₂Se₃ by over half.", "We haven't compared a gradient at Eu with measurement, so the known error doesn't cover it.", "The gradients are those of the magnetic state, whose order, uneven filling of the orbitals or slight distortion can give a site a gradient or an asymmetry that the structure's symmetry forbids. Where it makes a site's atoms differ, the largest is given. An NQR line leaves out the hyperfine field of that order, which would split it.", "The remaining notes are on the crystal's structure and ground state.", "r²SCAN puts Eu's filled 4f levels too high, which narrows the gap of a compound of divalent Eu or closes it, and its volume can be 5% too small. It also binds trivalent Eu too weakly, by about 0.6 eV for each Eu atom beyond its usual error, in our test against measurement.", "r²SCAN can choose the wrong magnetic order in a metal."], "caution": "Some of these results are doubtful; see the notes after them.", "values": {"sites": {"Eu": {"Vzz_1e21_V_per_m2": 2.38, "asymmetry": 0.0, "isotope": "151Eu", "quadrupole_coupling_size_MHz": 52.0, "highest_NQR_line_MHz": 15.6}, "Ir": {"Vzz_1e21_V_per_m2": 8.36, "asymmetry": 0.72, "Vzz_axis": "towards a neighbouring Ge", "isotope": "191Ir", "quadrupole_coupling_size_MHz": 165, "highest_NQR_line_MHz": 89.3}, "Ge1": {"Vzz_1e21_V_per_m2": 14.1, "asymmetry": 0.0, "isotope": "73Ge", "quadrupole_coupling_size_MHz": 67.1, "highest_NQR_line_MHz": 11.2}, "Ge2": {"Vzz_1e21_V_per_m2": 12.0, "asymmetry": 0.51, "isotope": "73Ge", "quadrupole_coupling_size_MHz": 56.7, "highest_NQR_line_MHz": 9.24}}}, "structure": {"cell": {"a": 7.914, "c": 20.798}, "sites": [["Eu", "6b", 0, 0, 0], ["Ir", "18e", 0.3168, 0, 0.25], ["Ge", "6a", 0, 0, 0.25], ["Ge", "36f", 0.014, 0.2082, 0.1361]], "relaxed_in": "r²SCAN", "starting_structure": "a calculated one from the Materials Project"}, "ground_state": {"method": "r²SCAN", "program": "dft", "energy_above_hull_meV_per_atom": 0, "magnetic_order": "antiferromagnetic"}, "notes_on_the_results": {"notes": ["By Löwdin's projections in the DFT code, Ir's d orbitals hold 8.05 electrons, and dxy + dx²−y² − (dxz + dyz)/2 − dz² is +0.10, with z along the axis of Vzz. These counts move charge from anions to cations, so they compare only between sites with like neighbours, and to about 0.03 electron. A positive imbalance makes Vzz more positive, but uneven p orbitals, which aren't counted, often outweigh it.", "The gradient at Ir is less sure than the known error says.", "At Eu, Ge1 and Ge2, a coarser mesh of k-points may change the gradient by up to a quarter, or by 0.04 × 10²¹ V/m² where it is small."]}, "run_times": {"this_property": ["r²SCAN single point with electric field gradients (22 atoms, 8×8×8 k-mesh, spin-polarised): 7.6 min on 16 vCPUs (Intel Xeon).", "r²SCAN single point with electric field gradients on a coarser k-mesh as a check (22 atoms, 320 k-points, spin-polarised): 2.6 min on 16 vCPUs (Intel Xeon).", "r²SCAN single point (22 atoms, 320 k-points, spin-polarised): 3.9 min on 16 vCPUs (AMD EPYC).", "Together these used 3.8 vCPU-hours."]}}